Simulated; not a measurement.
{"formula": "K6NiSi2O8", "space_group": "P-1", "property": "refractive index and optical absorption", "method": {"name": "r²SCAN+U by independent particles, moved to HSE06's gap, without excitons, local fields, phonons or spin–orbit coupling", "program": "dft"}, "notes": ["The onsets share the error of HSE06's gap. In our tests on eight compounds of Cr, Fe, Co or Ni without moments, HSE06's gap was always wider than the measured one, by 0.5 to 2.3 eV, about as much as it lay above plain r²SCAN's.", "The remaining notes are on the crystal's structure and ground state.", "In a compound of low-spin Fe, Co or Ni without moments, the gap in r²SCAN+U can be too wide as well as too narrow."], "caution": "Some of these results are doubtful; see the notes after them.", "structure": {"cell": {"a": 6.167, "b": 6.663, "c": 7.437, "alpha": 83.86, "beta": 87.76, "gamma": 69.6}, "sites": [["K", "2i", 0.2011, 0.1955, 0.5261], ["K", "2i", 0.2729, 0.3077, 0.0533], ["K", "2i", 0.3428, 0.6662, 0.3366], ["Ni", "1a", 0, 0, 0], ["Si", "2i", 0.2181, 0.7433, 0.7699], ["O", "2i", 0.02, 0.0374, 0.2473], ["O", "2i", 0.1684, 0.5364, 0.7104], ["O", "2i", 0.2466, 0.734, 0.993], ["O", "2i", 0.4367, 0.7785, 0.6614]], "relaxed_in": "r²SCAN+U (U = 2.4 eV on Ni)", "starting_structure": "a guess, made by putting other elements into another crystal's structure, and relaxing or resizing it with learned potentials"}, "values": {"refractive_index_at_long_wavelengths": 1.59, "electronic_permittivity": 2.52, "refractive_index_at_589_nm": 1.6, "refractive_index_at_589_nm_by_polarisation": {"at 38° from b": 1.58, "at 37° from a": 1.58, "at 45° from c": 1.65}, "birefringence_at_long_wavelengths": 0.065, "birefringence_at_589_nm": 0.074, "abbe_number": 47, "onset_of_direct_absorption_at_1_per_μm_eV": 5.44, "onset_above_band_gap_eV": 1.0, "onset_of_direct_absorption_at_10_per_μm_eV": 5.95, "direct_absorption_at_589_nm_per_μm": 0, "efficiency_of_an_ideal_solar_cell_0.5_μm_thick_by_direct_absorption_percent": 0.0}, "ground_state": {"method": "r²SCAN+U", "program": "dft", "energy_above_hull_meV_per_atom": 27, "magnetic_order": "none"}, "notes_on_the_results": {"notes": ["The shift to HSE06's gap, of 1.58 eV, is probably set by d or f levels. It would then be false for the other transitions, and this spectrum far from the real one.", "Every transition is moved up by 1.58 eV, which makes the least direct gap 4.45 eV, as in HSE06. That is also its band gap, to within 0.02 eV.", "The transition across r²SCAN+U's least direct gap, at Γ, is forbidden or nearly so: its Kane energy 2|p|²/m is under 0.01 eV. The first transition at that point whose mean Kane energy is 1 eV or more lies 1.53 eV higher.", "Direct absorption that is under 1 per μm, but can still matter in a thick piece, begins at the least direct gap of 4.45 eV.", "Some polarisation reaches 1 per μm at 5.41 eV, and at 6.00 eV all of them do, a spread of 0.60 eV. The first polarisation lies at 34° from b and the last at 16° from a, 21° apart. In between, the strongest absorption falls back to 0.45 per μm, at 5.76 eV.", "Up to 11 eV, the mean ε₂, smoothed by 0.1 eV, has peaks of 2.8 at 6.1 eV, 1.3 at 7.3 eV and 2.2 at 10.2 eV.", "If this gap lies between the filled and the empty d levels of Ni, HSE06 may overstate it, since in pyrite it sets such levels over 1 eV farther apart than GW does (Zhang and Jiang, 2021, Front. Chem. 9, 747972). The onsets would then be too high, and the index too low."], "on_the_method": {"known_error": "In our test on pyrite, in which so large a shift was set by d levels, this method put the edge of absorption over 1 eV too high."}}, "run_times": {"this_property": ["HSE06 single point with band energies (17 atoms, 36 k-points, bands at 6 k-points): 11 s on 16 vCPUs (AMD EPYC).", "r²SCAN+U single point with independent-particle optics (17 atoms, 144 k-points, 72-point k-mesh for the optics, 127 bands, k·p interpolation between the k-points): 47 s on 16 vCPUs (Intel Xeon).", "r²SCAN+U single point with independent-particle optics (17 atoms, 144 k-points, 1 k-point for the optics, 34 empty bands): 21 s on 16 vCPUs (Intel Xeon).", "Together these used 21 vCPU-minutes."]}}